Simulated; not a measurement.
{"formula": "Sr6SeS5", "space_group": "C2/m", "property": "Seebeck coefficient against doping and temperature", "of": {"carriers": "holes"}, "method": {"name": "Boltzmann equation at a constant relaxation time, on HSE06's bands with spin–orbit coupling, as our own script fitted them to its levels and r²SCAN's", "program": "The DFT code and BoltzTraP2 26.3.1", "known_error": "In our only tests with gaps over 1 eV in r²SCAN, on three oxides and TiCoSb, whose gaps reach 2.2 eV, it fell short of all 14 measured coefficients, typically by a third."}, "notes": ["BoltzTraP2 interpolated the bands from 401 k-points that symmetry leaves distinct, and misses further points near the edges by about 2 meV.", "Each mass is that of one parabolic band with as many holes and the same conductivity or Seebeck coefficient.", "The values without an axis are for grains of all orientations side by side. In so low a symmetry the axes are the conductivity's principal ones, which are found anew at each doping and temperature.", "While one sign of carrier conducts, the coefficient depends on how the relaxation time changes with energy, and not on its length. The second set of values has scattering in proportion to the density of states, which in doped crystals missed measurements by more, nearly always falling short, and sometimes had the wrong sign.", "Doping only moves the Fermi level in the static crystal's bands, which is crude at 10²¹ per cm³. Phonon drag and polarons are left out, and whether the crystal can be so doped or so heated isn't calculated.", "The remaining notes are on the crystal's structure and ground state.", "The gap in r²SCAN+rVV10 is typically 20 to 30% too narrow, by our tests."], "caution": "Some of these results are doubtful; see the notes after them.", "structure": {"cell": {"a": 7.416, "b": 12.844, "c": 7.414, "beta": 109.48}, "sites": [["Sr", "4i", 0.2543, 0, 0.7466], ["Sr", "8j", 0.2464, 0.3306, 0.7477], ["Se", "2a", 0, 0, 0], ["S", "2d", 0, 0.5, 0.5], ["S", "4g", 0, 0.3333, 0], ["S", "4h", 0, 0.1659, 0.5]], "relaxed_in": "r²SCAN+rVV10", "starting_structure": "a calculated one from the Alexandria database"}, "values": {"net_doping_per_cm3": [1e+18, 1e+19, 1e+20, 1e+21], "seebeck_coefficient_microvolt_per_K": {"300 K": [526, 329, 151, 58], "600 K": [633, 435, 246, 106], "900 K": [700, 502, 308, 140]}, "seebeck_coefficient_with_scattering_by_density_of_states_microvolt_per_K": {"300 K": [462, 268, 99, 18], "600 K": [558, 360, 172, 39], "900 K": [617, 419, 226, 65]}, "seebeck_coefficient_by_axis_microvolt_per_K": {"best conducting": {"300 K": [523, 328, 151, 60], "600 K": [633, 436, 247, 107], "900 K": [700, 502, 309, 141]}, "second": {"300 K": [526, 330, 150, 58], "600 K": [632, 434, 245, 105], "900 K": [698, 500, 307, 139]}, "third": {"300 K": [527, 331, 152, 58], "600 K": [633, 436, 246, 107], "900 K": [700, 503, 309, 141]}}, "conductivity_over_relaxation_time_1e18_per_ohm_m_s": {"300 K": [0.032, 0.32, 3.0, 23], "600 K": [0.028, 0.28, 2.7, 22], "900 K": [0.024, 0.24, 2.3, 20]}, "conductivity_over_relaxation_time_by_axis_1e18_per_ohm_m_s": {"best conducting": {"300 K": [0.033, 0.32, 3.0, 24], "600 K": [0.028, 0.28, 2.7, 23], "900 K": [0.024, 0.24, 2.4, 21]}, "second": {"300 K": [0.032, 0.32, 3.0, 23], "600 K": [0.028, 0.28, 2.7, 22], "900 K": [0.024, 0.24, 2.3, 20]}, "third": {"300 K": [0.031, 0.31, 3.0, 23], "600 K": [0.027, 0.27, 2.6, 22], "900 K": [0.024, 0.24, 2.3, 20]}}, "fermi_level_below_the_valence_band_top_eV": {"300 K": [-0.09, -0.03, 0.05, 0.22], "600 K": [-0.25, -0.12, 0.01, 0.2], "900 K": [-0.43, -0.25, -0.06, 0.17]}, "conductivity_mass_in_electron_masses": {"300 K": [0.89, 0.89, 0.94, 1.2], "600 K": [1.0, 1.0, 1.1, 1.3], "900 K": [1.2, 1.2, 1.2, 1.4]}, "seebeck_mass_in_electron_masses": {"300 K": [1.3, 1.3, 1.3, 2.0], "600 K": [1.5, 1.5, 1.5, 1.9], "900 K": [1.6, 1.7, 1.7, 1.9]}, "highest_power_factor_over_relaxation_time_1e10_W_per_m_K2_s": {"300 K": 7.9, "600 K": 25, "900 K": 40}, "doping_at_that_power_factor_per_cm3": {"300 K": 1e+21, "600 K": 1e+21, "900 K": 9e+20}, "seebeck_coefficient_at_that_power_factor_microvolt_per_K": {"300 K": 58, "600 K": 106, "900 K": 148}, "with_a_coefficient_of_at_least_100_microvolt_per_K": {"highest_power_factor_over_relaxation_time_1e10_W_per_m_K2_s": {"300 K": 7.0}, "doping_at_that_power_factor_per_cm3": {"300 K": 1e+20}, "seebeck_coefficient_at_that_power_factor_microvolt_per_K": {"300 K": 129}}, "gap_of_these_bands_eV": 3.29}, "ground_state": {"method": "r²SCAN+rVV10", "program": "dft", "energy_above_hull_meV_per_atom": 4, "magnetic_order": "none"}, "notes_on_the_results": {"notes": ["The bands are r²SCAN's, corrected by a fit to HSE06's own levels at 38 k-points. Near the edges the fit misses a point that is left out of it by about 4 meV, on average.", "The bands have a gap of 3.29 eV, against a gap of 2.77 eV in r²SCAN with spin–orbit coupling.", "Within 0.3 eV of their top, the valence bands have maxima at Γ (one valley, shared by 2 bands) and at Γ (one valley, 0.20 eV lower).", "The highest power factor is sought among the dopings of 10¹⁷ to 10²¹ per cm³ that give the coefficient the carriers' own sign, and leave the Fermi level within 0.5 eV of the gap. At 300 and 600 K it is still rising at one of those limits. At 300 K its coefficient is under 100 μV/K in size, so the carriers' own conduction of heat would leave a poor thermoelectric."]}, "run_times": {"this_property": ["r²SCAN single point, 2 runs (12 atoms): 9 s (3×3×3 k-mesh) and 21 s (5×5×5 k-mesh) on 4 vCPUs (AMD EPYC).", "r²SCAN single point with band energies (12 atoms, 3×3×3 k-mesh, bands at 77 k-points): 9 s on 16 vCPUs (AMD EPYC).", "r²SCAN single point with band energies, 2 runs (12 atoms, 3×3×3 k-mesh): 11 s (bands at 17 k-points) and 13 s (bands at 18 k-points) on 4 vCPUs (AMD EPYC).", "r²SCAN+SOC single point with band energies, 7 runs (12 atoms, 3×3×3 k-mesh): from 9 s (bands at 8 k-points) to 68 s (bands at 104 k-points) on 16 vCPUs, summing to 3.4 min.", "Gaussian-process model of a hybrid's correction to the bands, 3 runs: 2 to 3 s each on 4 vCPUs (AMD EPYC), summing to 8 s.", "HSE06+SOC single point with band energies, 2 runs (12 atoms, 18 k-points, light settings): 87 s (bands at 12 k-points) and 3.3 min (bands at 18 k-points) on 16 vCPUs (Intel Xeon).", "BoltzTraP2, band interpolation and Boltzmann transport (12 atoms, 15 bands, 401 irreducible k-points): 6 s on 4 vCPUs (AMD EPYC).", "BoltzTraP2, band interpolation and search for valleys (12 atoms, 15 bands, 401 irreducible k-points): 3 s on 4 vCPUs (AMD EPYC).", "Together these used 2.3 vCPU-hours."]}}